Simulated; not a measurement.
{"formula": "NbSbO4", "space_group": "Pna2_1", "property": "relaxed structure and ground state", "method": {"name": "PBE", "program": "dft", "in_general": "The crystal is relaxed with density functional theory in a plane-wave PAW code, using PBE, a GGA functional, with spin. DFT starts from a learned potential's guess (PET-MAD or PET-OMat) where that lies near the starting structure, and from the starting structure too where the guess goes far. A few collinear magnetic orders are tried wherever a moment survives, and the relaxation keeps the starting symmetry unless such an order lowers it. All this is at 0 K, for perfectly ordered crystals, without zero-point energy, spin–orbit coupling, a Hubbard U or long-range dispersion forces."}, "structure": {"cell": {"a": 5.665, "b": 5.044, "c": 11.975}, "sites": [["Nb", "4a", 0.1137, 0.0049, 0], ["Sb", "4a", 0.0125, 0.4411, 0.2507], ["O", "4a", 0.0831, 0.7295, 0.4461], ["O", "4a", 0.105, 0.2429, 0.5458], ["O", "4a", 0.1655, 0.8361, 0.8426], ["O", "4a", 0.1755, 0.1636, 0.1524]], "relaxed_in": "PBE", "starting_structure": "a measured one from the Crystallography Open Database", "before_relaxation": {"space_group": "Pna2_1", "cell": {"a": 5.557, "b": 4.932, "c": 11.795}, "sites": [["Nb", "4a", 0.1055, 0.0083, 0], ["Sb", "4a", 0.0255, 0.4484, 0.2516], ["O", "4a", 0.0818, 0.7112, 0.4418], ["O", "4a", 0.1303, 0.2233, 0.5443], ["O", "4a", 0.1529, 0.8324, 0.8397], ["O", "4a", 0.1779, 0.1655, 0.1505]]}}, "values": {"volume_Å3_per_atom": 14.26, "density_g_per_cm3": 5.41, "formation_energy_eV_per_atom": -2.11, "band_gap_eV": 2.6, "least_direct_gap_eV": 2.85, "magnetic_order": "none"}, "measured": ["Measured at an unlisted temperature: a = 5.557 Å, b = 4.932 Å and c = 11.795 Å (Kristallografiya 26, 341, 1981; COD 1530606). The relaxed volume is 5.8% larger. In the measured cell, the relaxed fractional coordinates put every atom within 0.18 Å of its measured place."], "notes_on_the_results": {"notes": ["Relaxed NbSbO₄: space group Pna2_1, 24 atoms in the primitive cell, 14.26 Å³ per atom, 5.41 g/cm³", "Neighbours: Nb has 6 O at 1.84 to 2.16 Å [NbO₆ octahedron, uneven bonds, angles 79 to 101°]. Sb has 5 O (4 at 2.05 to 2.30 and 1 at 2.78 Å) [1 more O at 3.00 Å]. O1 has 2 Nb at 1.86 and 2.16 Å (139° apart) and 1 Sb at 2.78 Å. O2 has 2 Nb at 1.84 and 2.14 Å (147° apart). O3 has 2 Sb at 2.05 and 2.20 Å and 1 Nb at 2.09 Å. O4 has 1 Nb at 2.02 Å and 2 Sb at 2.05 and 2.30 Å. The shortest Sb–Sb distance is 3.43 Å, Nb–Sb 3.67 Å and Nb–Nb 3.76 Å.", "Formation energy: −2.110 eV per atom, from bcc Nb (space group Im-3m), rhombohedral Sb (space group R-3m) and O₂ molecules.", "Magnetism: no moments survive from a start with parallel spins.", "Band gap (PBE): 2.60 eV, indirect, from a point near k = (0, 0.19, 0) to a point near k = (0.5, 0.5, 0.17). The least direct gap is 2.85 eV, at a point near k = (0, 0.16, 0.11). Here k is in the reciprocal axes of the conventional cell."]}, "run_times": {"this_calculation": ["PBE single point (24 atoms, 36 k-points, spin-polarised): 26 s on 4 vCPUs (AMD EPYC).", "PBE relaxation, 2 runs (24 atoms): 35 s (36 k-points, 9 steps) and 48 s (24 k-points, 10 steps) on 4 vCPUs (AMD EPYC).", "PBE relaxation (24 atoms, 120 k-points, 2 steps): 15 s on 16 vCPUs (AMD EPYC).", "PBE single point with band energies (24 atoms, 24 k-points, bands at 72 k-points): 11 s on 16 vCPUs (AMD EPYC).", "PBE single point with band energies, 2 runs (24 atoms, 24 k-points): 14 s (bands at 8 k-points) and 32 s (bands at 38 k-points) on 4 vCPUs (AMD EPYC).", "Together these used 17 vCPU-minutes."]}}